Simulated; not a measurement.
{"formula": "Sc9HfAl2", "space_group": "P4/mmm", "property": "electric field gradients and quadrupole couplings", "method": {"name": "r²SCAN", "program": "dft", "known_error": "In our tests on 74 crystals, none a known magnet or with a U, 83 quadrupole couplings lay typically 10% from the measured ones, but small ones can be far off, and in four salts with nearly degenerate d orbitals Fe's Mössbauer splittings were mostly 1.6 to 3 times too large."}, "notes": ["The gradients are for atoms at rest. Vzz is the tensor's principal value of largest size. A coupling is the size of eQVzz/h, for the isotope's tabulated quadrupole moment Q (Stone, IAEA, INDC(NDS)-0833, 2021). A site's number counts its element's sites in the structure's order.", "Spin–orbit coupling is left out, which can move the gradients at and beside Hf. In our tests it moved some heavy elements' by next to nothing, and Bi's in Bi₂Se₃ by over half.", "The gradients are those of the magnetic state, whose order, uneven filling of the orbitals or slight distortion can give a site a gradient or an asymmetry that the structure's symmetry forbids. Where it makes a site's atoms differ, the largest is given. An NQR line leaves out the hyperfine field of that order, which would split it.", "The remaining notes are on the crystal's structure and ground state.", "r²SCAN can give a metal moments that are too large, or that the real one lacks, and can choose the wrong order."], "caution": "Some of these results are doubtful; see the notes after them.", "structure": {"cell": {"a": 4.472, "c": 13.549}, "sites": [["Sc", "1a", 0, 0, 0], ["Sc", "2e", 0, 0.5, 0.5], ["Sc", "2g", 0, 0, 0.3395], ["Sc", "4i", 0, 0.5, 0.1708], ["Hf", "1c", 0.5, 0.5, 0], ["Al", "2h", 0.5, 0.5, 0.3367]], "relaxed_in": "r²SCAN", "starting_structure": "a calculated one from the Alexandria database"}, "values": {"sites": {"Sc1": {"Vzz_1e21_V_per_m2": 2.08, "asymmetry": 0.0, "isotope": "45Sc", "quadrupole_coupling_size_MHz": 11.0, "highest_NQR_line_MHz": 2.37}, "Sc2": {"Vzz_1e21_V_per_m2": 0.32, "asymmetry": 0.63, "isotope": "45Sc", "quadrupole_coupling_size_MHz": 1.7, "highest_NQR_line_MHz": 0.35}, "Sc3": {"Vzz_1e21_V_per_m2": -0.84, "asymmetry": 0.0, "isotope": "45Sc", "quadrupole_coupling_size_MHz": 4.46, "highest_NQR_line_MHz": 0.956}, "Sc4": {"Vzz_1e21_V_per_m2": -0.9, "asymmetry": 0.74, "isotope": "45Sc", "quadrupole_coupling_size_MHz": 4.78, "highest_NQR_line_MHz": 0.965}, "Hf": {"Vzz_1e21_V_per_m2": -4.98, "asymmetry": 0.0, "isotope": "177Hf", "quadrupole_coupling_size_MHz": 406, "highest_NQR_line_MHz": 87.0}, "Al": {"Vzz_1e21_V_per_m2": 0.49, "asymmetry": 0.0, "Vzz_axis": "along c", "isotope": "27Al", "quadrupole_coupling_size_MHz": 1.75, "highest_NQR_line_MHz": 0.526}}}, "ground_state": {"method": "r²SCAN", "program": "dft", "energy_above_hull_meV_per_atom": 68, "magnetic_order": "antiferromagnetic"}, "notes_on_the_results": {"notes": ["By Löwdin's projections, Al's p orbital along the axis of Vzz holds 0.95 electrons, and the two across it 0.99 each on average. These counts move charge from anions to cations, so they compare only between sites with like neighbours, and to about 0.03 electron. In our tests an imbalance of under 0.2 electron followed the gradient poorly.", "At Sc1, Sc2, Sc3, Sc4 and Hf, a coarser mesh of k-points may change the gradient by up to a quarter, or by 0.04 × 10²¹ V/m² where it is small."]}, "run_times": {"this_property": ["r²SCAN single point with electric field gradients, 2 runs (24 atoms, spin-polarised): 70 s (162 k-points) and 2.0 min (392 k-points) on 16 vCPUs (AMD EPYC).", "r²SCAN single point (24 atoms, 162 k-points, spin-polarised): 85 s on 16 vCPUs (AMD EPYC).", "Together these used 73 vCPU-minutes."]}}